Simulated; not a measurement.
{"formula": "Na2Np2O7", "space_group": "C2/m", "property": "Bader charges", "method": {"name": "r²SCAN+U (U = 1 eV on Np), with Bader's analysis of the density", "program": "our DFT code", "known_error": "In our tests on over 100 crystals, our DFT code's and VASP's mean charges of an element differed by 0.01 e in the median, and by about 0.3 e at most, in perchlorates, where our DFT code's match a calculation with all the electrons."}, "notes": ["Sites are numbered by element in the order of the structure's list, and are given only where an element's atoms differ by 0.05 e or more.", "A Bader charge is not an oxidation state: in a salt it's usually smaller, and in an alloy it also counts how the atoms share the space.", "Our own script averages the atoms' charges, and gives any maximum of the density on a bond between two like atoms of a non-metal or metalloid to those atoms.", "The values leave out spin–orbit coupling.", "The remaining notes are on the crystal's structure and ground state.", "The ground state's moments on neptunium are the spins alone, without the orbital moments that spin–orbit coupling brings. The real moments on neptunium, and their order, may be quite different, or they may vanish.", "With spin–orbit coupling a gap in r²SCAN+U is usually too narrow, so it needn't be nearer the real one than the gap without.", "r²SCAN+U can choose the wrong magnetic order, or give one to a crystal that really has none."], "values": {"mean_charges_e": {"Na": 0.91, "Np": 2.85, "O": -1.07}, "charges_of_unlike_sites_e": {"O1": -0.96, "O2": -1.18, "O3": -1.0, "O4": -1.02, "O5": -1.16}, "mean_basin_volumes_Å3": {"Na": 8.8, "Np": 14.3, "O": 15.7}}, "structure": {"cell": {"a": 12.628, "b": 7.764, "c": 6.874, "beta": 111.75}, "sites": [["Na", "2a", 0, 0, 0], ["Na", "2b", 0, 0.5, 0], ["Na", "4h", 0, 0.2483, 0.5], ["Np", "4e", 0.25, 0.25, 0], ["Np", "4i", 0.2588, 0, 0.5398], ["O", "4i", 0.1048, 0, 0.4483], ["O", "4i", 0.2891, 0, 0.9053], ["O", "4i", 0.4144, 0, 0.6318], ["O", "8j", 0.0949, 0.2106, 0.8891], ["O", "8j", 0.2433, 0.2971, 0.6809]], "relaxed_in": "r²SCAN+U (U = 1 eV on Np)", "starting_structure": "a guess, made by putting other elements into another crystal's structure, and relaxing or resizing it with learned potentials"}, "ground_state": {"method": "r²SCAN+U", "program": "our DFT code", "energy_above_hull_meV_per_atom": 0, "magnetic_order": "ferrimagnetic"}, "notes_on_the_results": {"notes": ["The remaining notes are on the crystal's structure and ground state.", "Its opposed Np moments are equal, as in an antiferromagnet, and it counts as ferrimagnetic only because no symmetry relates their sites."]}, "run_times": {"this_property": ["Our DFT code, r²SCAN+U single point with Bader charges (22 atoms, 144 k-points, spin-polarised): 2.1 min on 16 vCPUs (Intel Xeon)."]}}